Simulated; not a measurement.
{"material": "amorphous Ta₀.₈Zr₀.₂O₂.₄ on 4H-SiC", "family": "amorphous insulators on GaN and silicon carbide", "design": {"channel": "4H-SiC", "host": "Ta", "guest": "Zr", "share": 0.2, "nitrogen": 0}, "what": "one periodic stack of amorphous Ta₀.₈Zr₀.₂O₂.₄ and 4H-SiC(0001), with two interfaces", "formula": "Ta20Zr5C120H24O72Si120", "method": "Quenched from the melt with the learned potential PET-MAD, and partly relaxed in r²SCAN with the channel's inner planes held. The barriers use this stack's line-up, HSE06 edges for the channel, and dielectric-dependent PBE0 edges for the vibrating glass. The channel is two mirrored halves, whose backs are capped with hydrogen and face each other across a gap.", "check_against_measurements": {"summary": "Barriers for holes were compared with 18 photoemission values from three groups, mostly of simple oxides on GaN. A change of insulator within one group's values was 0.63 eV off, against 1.03 eV for predicting no change, but among the metal oxides alone it was hardly better than predicting no change. Barriers for electrons failed the same check (1.6 eV off, no better than no change), and oxynitrides, the interface's own dipole and the other properties are unchecked.", "properties": {"barrier for holes": {"bar": "missed, with an error in a change of 0.63 eV, where 0.5 was allowed and predicting no change gives 1.03", "least_change_taken_as_resolved": "0.65 eV"}}, "failed": {"barrier for electrons": "an error in a change of 1.63 eV, against a bar of 0.50 and 1.60 for predicting no change"}}, "known_limit": "Against 12 measured cases on GaN and SiC, ten of this method's conduction edges were within about 0.8 eV, as often high as low. MgO's was about 3 eV too low, and that of an oxide of Al and Ti 1.5 eV too high. So a change in the barrier for electrons between insulators was no better than predicting none.", "caveats": ["By our own rule, a cell is partly crystallised if its cations' strongest Bragg peak is over half a perfect crystal's. Glassy ones have 0.15 to 0.4 of it, and some lie between.", "The hybrid's gaps of these glasses can miss those of real films by about 2 eV either way. Silica's is 9.9 eV against a measured 8.9 (Afanas'ev and Stesmans, 2000), and MgO's barriers on GaN are 2.3 eV for holes and 0.1 for electrons, against a measured 1.2 and 2.8 (Supardan and colleagues, 2019)."], "quench_ps": 13.8, "partly_crystallised": false, "strongest_bragg_peak_of_the_cations": 0.299, "barriers_ev": {"electrons": 0.232, "holes": 2.194}, "r2scan_gap_at_one_k_point_ev": 2.347, "largest_force_left_ev_angstrom": 0.045, "structure_from_learned_potential": {"lattice_angstrom": [[9.228, 5.328, 0.0], [-9.228, 5.328, 0.0], [0.0, 0.0, 45.723]], "sites_fractional": [["Si", 0.0015, 0.5041, 0.6002], ["Si", 0.1668, 0.837, 0.5989], ["Si", 0.002, 0.9995, 0.5999], ["Si", 0.17, 0.3393, 0.6002], ["Si", 0.3304, 0.6676, 0.6008], ["Si", 0.3339, 0.17, 0.5993], ["Si", 0.4991, 0.5015, 0.599], ["Si", 0.6666, 0.8343, 0.5997], ["Si", 0.4986, 0.9991, 0.5973], ["Si", 0.6674, 0.337, 0.5982], ["Si", 0.8332, 0.6711, 0.601], ["Si", 0.8384, 0.1689, 0.5978], ["C", 0.1666, 0.6701, 0.5858], ["C", 0.3341, 0.0035, 0.5854], ["C", 0.1667, 0.1693, 0.5863], ["C", 0.334, 0.5035, 0.5855], ["C", 0.499, 0.8328, 0.586], ["C", 0.5002, 0.3346, 0.5855], ["C", 0.666, 0.6676, 0.5859], ["C", 0.8356, 0.0007, 0.5859], ["C", 0.6685, 0.1684, 0.5854], ["C", 0.834, 0.5035, 0.5866], ["C", 0.9999, 0.8342, 0.5854], ["C", 0.0028, 0.3372, 0.5859], ["Si", 0.1665, 0.6672, 0.5446], ["Si", 0.3331, 0.0006, 0.5441], ["Si", 0.1665, 0.1671, 0.5447], ["Si", 0.3333, 0.5008, 0.5445], ["Si", 0.4995, 0.8324, 0.5445], ["Si", 0.4998, 0.3334, 0.5441], ["Si", 0.6665, 0.6668, 0.5446], ["Si", 0.834, 0.9998, 0.5444], ["Si", 0.6671, 0.167, 0.544], ["Si", 0.8337, 0.5012, 0.5448], ["Si", 0.9996, 0.8331, 0.5444], ["Si", 0.001, 0.3342, 0.5445], ["C", 0.1667, 0.5, 0.5306], ["C", 0.3333, 0.8333, 0.5306], ["C", 0.1667, 1.0, 0.5306], ["C", 0.3333, 0.3333, 0.5306], ["C", 0.5, 0.6667, 0.5306], ["C", 0.5, 0.1667, 0.5306], ["C", 0.6667, 0.5, 0.5306], ["C", 0.8333, 0.8333, 0.5306], ["C", 0.6667, 1.0, 0.5306], ["C", 0.8333, 0.3333, 0.5306], ["C", 0.0, 0.6667, 0.5306], ["C", 0.0, 0.1667, 0.5306], ["Si", 0.1667, 0.5, 0.4892], ["Si", 0.3333, 0.8333, 0.4892], ["Si", 0.1667, 1.0, 0.4892], ["Si", 0.3333, 0.3333, 0.4892], ["Si", 0.5, 0.6667, 0.4892], ["Si", 0.5, 0.1667, 0.4892], ["Si", 0.6667, 0.5, 0.4892], ["Si", 0.8333, 0.8333, 0.4892], ["Si", 0.6667, 1.0, 0.4892], ["Si", 0.8333, 0.3333, 0.4892], ["Si", 0.0, 0.6667, 0.4892], ["Si", 0.0, 0.1667, 0.4892], ["C", 0.1667, 0.6667, 0.4754], ["C", 0.3333, 0.0, 0.4754], ["C", 0.1667, 0.1667, 0.4754], ["C", 0.3333, 0.5, 0.4754], ["C", 0.5, 0.8333, 0.4754], ["C", 0.5, 0.3333, 0.4754], ["C", 0.6667, 0.6667, 0.4754], ["C", 0.8333, 0.0, 0.4754], ["C", 0.6667, 0.1667, 0.4754], ["C", 0.8333, 0.5, 0.4754], ["C", 0.0, 0.8333, 0.4754], ["C", 0.0, 0.3333, 0.4754], ["Si", 0.1667, 0.6667, 0.4341], ["Si", 0.3333, 0.0, 0.4341], ["Si", 0.1667, 0.1667, 0.4341], ["Si", 0.3333, 0.5, 0.4341], ["Si", 0.5, 0.8333, 0.4341], ["Si", 0.5, 0.3333, 0.4341], ["Si", 0.6667, 0.6667, 0.4341], ["Si", 0.8333, 0.0, 0.4341], ["Si", 0.6667, 0.1667, 0.4341], ["Si", 0.8333, 0.5, 0.4341], ["Si", 0.0, 0.8333, 0.4341], ["Si", 0.0, 0.3333, 0.4341], ["C", 1.0, 0.5, 0.4205], ["C", 0.1667, 0.8333, 0.4205], ["C", 0.0, 0.0, 0.4205], ["C", 0.1667, 0.3333, 0.4205], ["C", 0.3333, 0.6667, 0.4205], ["C", 0.3333, 0.1667, 0.4205], ["C", 0.5, 0.5, 0.4205], ["C", 0.6667, 0.8333, 0.4205], ["C", 0.5, 1.0, 0.4205], ["C", 0.6667, 0.3333, 0.4205], ["C", 0.8333, 0.6667, 0.4205], ["C", 0.8333, 0.1667, 0.4205], ["Si", 1.0, 0.5, 0.3791], ["Si", 0.1667, 0.8333, 0.3791], ["Si", 0.0, 0.0, 0.3791], ["Si", 0.1667, 0.3333, 0.3791], ["Si", 0.3333, 0.6667, 0.3791], ["Si", 0.3333, 0.1667, 0.3791], ["Si", 0.5, 0.5, 0.3791], ["Si", 0.6667, 0.8333, 0.3791], ["Si", 0.5, 1.0, 0.3791], ["Si", 0.6667, 0.3333, 0.3791], ["Si", 0.8333, 0.6667, 0.3791], ["Si", 0.8333, 0.1667, 0.3791], ["C", 0.1667, 0.6667, 0.3653], ["C", 0.3333, 0.0, 0.3653], ["C", 0.1667, 0.1667, 0.3653], ["C", 0.3333, 0.5, 0.3653], ["C", 0.5, 0.8333, 0.3653], ["C", 0.5, 0.3333, 0.3653], ["C", 0.6667, 0.6667, 0.3653], ["C", 0.8333, 0.0, 0.3653], ["C", 0.6667, 0.1667, 0.3653], ["C", 0.8333, 0.5, 0.3653], ["C", 0.0, 0.8333, 0.3653], ["C", 0.0, 0.3333, 0.3653], ["H", 0.1667, 0.6667, 0.3419], ["H", 0.3333, 0.0, 0.3419], ["H", 0.1667, 0.1667, 0.3419], ["H", 0.3333, 0.5, 0.3419], ["H", 0.5, 0.8333, 0.3419], ["H", 0.5, 0.3333, 0.3419], ["H", 0.6667, 0.6667, 0.3419], ["H", 0.8333, 0.0, 0.3419], ["H", 0.6667, 0.1667, 0.3419], ["H", 0.8333, 0.5, 0.3419], ["H", 0.0, 0.8333, 0.3419], ["H", 0.0, 0.3333, 0.3419], ["Si", 0.9961, 0.5033, 0.0007], ["Si", 0.165, 0.8383, 0.9989], ["Si", 0.9941, 0.0033, 0.0002], ["Si", 0.1697, 0.342, 0.9983], ["Si", 0.3309, 0.6699, 0.0008], ["Si", 0.3373, 0.1739, 0.9979], ["Si", 0.5009, 0.5036, 0.0007], ["Si", 0.6633, 0.8354, 0.0028], ["Si", 0.5031, 0.0053, 0.9986], ["Si", 0.6641, 0.335, 0.0], ["Si", 0.8319, 0.6732, 0.9996], ["Si", 0.8308, 0.1687, 0.0006], ["C", 0.1642, 0.6711, 0.0136], ["C", 0.334, 0.0041, 0.0118], ["C", 0.167, 0.1711, 0.0115], ["C", 0.3344, 0.5043, 0.014], ["C", 0.4969, 0.8372, 0.014], ["C", 0.4995, 0.3363, 0.0142], ["C", 0.6662, 0.669, 0.0147], ["C", 0.8306, 0.0033, 0.0152], ["C", 0.6657, 0.1704, 0.0141], ["C", 0.8296, 0.5041, 0.0135], ["C", 0.9995, 0.8375, 0.0135], ["C", 0.0004, 0.3366, 0.0131], ["Si", 0.1662, 0.6678, 0.0549], ["Si", 0.3336, 0.0009, 0.0541], ["Si", 0.1671, 0.1678, 0.054], ["Si", 0.3334, 0.5004, 0.0551], ["Si", 0.4992, 0.8343, 0.0552], ["Si", 0.4998, 0.3335, 0.055], ["Si", 0.6667, 0.6665, 0.0555], ["Si", 0.8332, 0.0008, 0.0557], ["Si", 0.6662, 0.1672, 0.0551], ["Si", 0.8323, 0.5008, 0.0549], ["Si", 0.0, 0.8338, 0.0548], ["Si", 0.0004, 0.3338, 0.0547], ["C", 0.1667, 0.5, 0.0687], ["C", 0.3333, 0.8333, 0.0687], ["C", 0.1667, 1.0, 0.0687], ["C", 0.3333, 0.3333, 0.0687], ["C", 0.5, 0.6667, 0.0687], ["C", 0.5, 0.1667, 0.0687], ["C", 0.6667, 0.5, 0.0687], ["C", 0.8333, 0.8333, 0.0687], ["C", 0.6667, 1.0, 0.0687], ["C", 0.8333, 0.3333, 0.0687], ["C", 0.0, 0.6667, 0.0687], ["C", 0.0, 0.1667, 0.0687], ["Si", 0.1667, 0.5, 0.1101], ["Si", 0.3333, 0.8333, 0.1101], ["Si", 0.1667, 1.0, 0.1101], ["Si", 0.3333, 0.3333, 0.1101], ["Si", 0.5, 0.6667, 0.1101], ["Si", 0.5, 0.1667, 0.1101], ["Si", 0.6667, 0.5, 0.1101], ["Si", 0.8333, 0.8333, 0.1101], ["Si", 0.6667, 1.0, 0.1101], ["Si", 0.8333, 0.3333, 0.1101], ["Si", 0.0, 0.6667, 0.1101], ["Si", 0.0, 0.1667, 0.1101], ["C", 0.1667, 0.6667, 0.1239], ["C", 0.3333, 0.0, 0.1239], ["C", 0.1667, 0.1667, 0.1239], ["C", 0.3333, 0.5, 0.1239], ["C", 0.5, 0.8333, 0.1239], ["C", 0.5, 0.3333, 0.1239], ["C", 0.6667, 0.6667, 0.1239], ["C", 0.8333, 0.0, 0.1239], ["C", 0.6667, 0.1667, 0.1239], ["C", 0.8333, 0.5, 0.1239], ["C", 0.0, 0.8333, 0.1239], ["C", 0.0, 0.3333, 0.1239], ["Si", 0.1667, 0.6667, 0.1652], ["Si", 0.3333, 0.0, 0.1652], ["Si", 0.1667, 0.1667, 0.1652], ["Si", 0.3333, 0.5, 0.1652], ["Si", 0.5, 0.8333, 0.1652], ["Si", 0.5, 0.3333, 0.1652], ["Si", 0.6667, 0.6667, 0.1652], ["Si", 0.8333, 0.0, 0.1652], ["Si", 0.6667, 0.1667, 0.1652], ["Si", 0.8333, 0.5, 0.1652], ["Si", 0.0, 0.8333, 0.1652], ["Si", 0.0, 0.3333, 0.1652], ["C", 1.0, 0.5, 0.1789], ["C", 0.1667, 0.8333, 0.1789], ["C", 0.0, 0.0, 0.1789], ["C", 0.1667, 0.3333, 0.1789], ["C", 0.3333, 0.6667, 0.1789], ["C", 0.3333, 0.1667, 0.1789], ["C", 0.5, 0.5, 0.1789], ["C", 0.6667, 0.8333, 0.1789], ["C", 0.5, 1.0, 0.1789], ["C", 0.6667, 0.3333, 0.1789], ["C", 0.8333, 0.6667, 0.1789], ["C", 0.8333, 0.1667, 0.1789], ["Si", 1.0, 0.5, 0.2203], ["Si", 0.1667, 0.8333, 0.2203], ["Si", 0.0, 0.0, 0.2203], ["Si", 0.1667, 0.3333, 0.2203], ["Si", 0.3333, 0.6667, 0.2203], ["Si", 0.3333, 0.1667, 0.2203], ["Si", 0.5, 0.5, 0.2203], ["Si", 0.6667, 0.8333, 0.2203], ["Si", 0.5, 1.0, 0.2203], ["Si", 0.6667, 0.3333, 0.2203], ["Si", 0.8333, 0.6667, 0.2203], ["Si", 0.8333, 0.1667, 0.2203], ["C", 0.1667, 0.6667, 0.2341], ["C", 0.3333, 0.0, 0.2341], ["C", 0.1667, 0.1667, 0.2341], ["C", 0.3333, 0.5, 0.2341], ["C", 0.5, 0.8333, 0.2341], ["C", 0.5, 0.3333, 0.2341], ["C", 0.6667, 0.6667, 0.2341], ["C", 0.8333, 0.0, 0.2341], ["C", 0.6667, 0.1667, 0.2341], ["C", 0.8333, 0.5, 0.2341], ["C", 0.0, 0.8333, 0.2341], ["C", 0.0, 0.3333, 0.2341], ["H", 0.1667, 0.6667, 0.2575], ["H", 0.3333, 0.0, 0.2575], ["H", 0.1667, 0.1667, 0.2575], ["H", 0.3333, 0.5, 0.2575], ["H", 0.5, 0.8333, 0.2575], ["H", 0.5, 0.3333, 0.2575], ["H", 0.6667, 0.6667, 0.2575], ["H", 0.8333, 0.0, 0.2575], ["H", 0.6667, 0.1667, 0.2575], ["H", 0.8333, 0.5, 0.2575], ["H", 0.0, 0.8333, 0.2575], ["H", 0.0, 0.3333, 0.2575], ["Zr", 0.5596, 0.9584, 0.8248], ["O", 0.0219, 0.3594, 0.6879], ["O", 0.7425, 0.0945, 0.8], ["O", 0.0716, 0.922, 0.7479], ["O", 0.3143, 0.6622, 0.636], ["O", 0.6328, 0.1437, 0.6894], ["O", 0.5475, 0.1647, 0.8354], ["O", 0.3845, 0.912, 0.8526], ["O", 0.3462, 0.122, 0.7404], ["O", 0.159, 0.8455, 0.9626], ["Ta", 0.5104, 0.552, 0.7164], ["Zr", 0.0057, 0.185, 0.7037], ["O", 0.7174, 0.9545, 0.9187], ["O", 0.0466, 0.1632, 0.7855], ["O", 0.1705, 0.2353, 0.7346], ["Zr", 0.8073, 0.8268, 0.6642], ["O", 0.4529, 0.4575, 0.8009], ["Ta", 0.4678, 0.083, 0.7185], ["O", 0.6763, 0.8405, 0.6351], ["O", 0.3196, 0.1713, 0.794], ["O", 0.9764, 0.9137, 0.9147], ["O", 0.5235, 0.0149, 0.9629], ["O", 0.4839, 0.6126, 0.863], ["Ta", 0.1747, 0.9967, 0.6625], ["O", 0.4219, 0.248, 0.9021], ["Ta", 0.512, 0.3607, 0.9377], ["O", 0.3795, 0.4451, 0.9137], ["O", 0.4359, 0.6496, 0.7405], ["O", 0.4722, 0.3772, 0.6933], ["O", 0.0085, 0.9878, 0.6359], ["O", 0.6566, 0.3325, 0.9638], ["Ta", 0.393, 0.3806, 0.8735], ["O", 0.9627, 0.9881, 0.9654], ["Ta", 0.4142, 0.0739, 0.8731], ["O", 0.2721, 0.5913, 0.7923], ["Ta", 0.342, 0.3587, 0.6629], ["O", 0.6601, 0.6929, 0.6957], ["O", 0.2635, 0.3983, 0.8478], ["O", 0.1284, 0.6816, 0.6941], ["O", 0.3312, 0.1886, 0.8524], ["O", 0.8607, 0.011, 0.6842], ["Ta", 0.0553, 0.7554, 0.7228], ["O", 0.1052, 0.4899, 0.9162], ["O", 0.4241, 0.8988, 0.7889], ["O", 0.5572, 0.4275, 0.8508], ["O", 0.1857, 0.3551, 0.636], ["Ta", 0.1029, 0.8491, 0.923], ["O", 0.3642, 0.1981, 0.9625], ["Zr", 0.1556, 0.5454, 0.6668], ["O", 0.1776, 0.8648, 0.6345], ["O", 0.8929, 0.3823, 0.7698], ["O", 0.4471, 0.9146, 0.7321], ["O", 0.8615, 0.1351, 0.7392], ["Ta", 0.8971, 0.205, 0.7761], ["Ta", 0.8047, 0.8379, 0.9408], ["Ta", 0.393, 0.5658, 0.8202], ["O", 0.687, 0.4592, 0.9178], ["O", 0.6359, 0.2537, 0.7375], ["O", 0.0087, 0.5064, 0.6356], ["O", 0.6626, 0.3231, 0.6349], ["O", 0.3307, 0.5038, 0.686], ["Ta", 0.5721, 0.7712, 0.8897], ["O", 0.1789, 0.1731, 0.679], ["O", 0.3197, 0.6644, 0.9654], ["O", 0.6546, 0.3808, 0.7937], ["O", 0.4847, 0.4793, 0.6346], ["Ta", 0.6678, 0.1636, 0.6506], ["O", 0.9809, 0.5063, 0.9658], ["Ta", 0.483, 0.2898, 0.8179], ["Ta", 0.2695, 0.5292, 0.9339], ["O", 0.5356, 0.7586, 0.814], ["Ta", 0.7374, 0.4233, 0.7566], ["O", 0.808, 0.2686, 0.9143], ["O", 0.8147, 0.1594, 0.9653], ["O", 0.6628, 0.8265, 0.9675], ["O", 0.1761, 0.7303, 0.7509], ["Ta", 0.1814, 0.1154, 0.7621], ["Ta", 0.3502, 0.7465, 0.7632], ["O", 0.3254, 0.1737, 0.6358], ["O", 0.884, 0.599, 0.7344], ["Zr", 0.8819, 0.4675, 0.928], ["O", 0.831, 0.6871, 0.6361], ["O", 0.6914, 0.7122, 0.9092], ["O", 0.2441, 0.9527, 0.8962], ["O", 0.8326, 0.1696, 0.6344], ["O", 0.4059, 0.7146, 0.9114], ["O", 0.5081, 0.5007, 0.9647], ["O", 0.3302, 0.0165, 0.6862], ["O", 0.6084, 0.5013, 0.7439], ["O", 0.5409, 0.0788, 0.9024], ["O", 0.0211, 0.8604, 0.6884], ["O", 0.8302, 0.6942, 0.9632], ["O", 0.188, 0.3717, 0.963], ["O", 0.5067, 0.0075, 0.6339], ["O", 0.6388, 0.9189, 0.862], ["Ta", 0.6772, 0.0956, 0.9331], ["O", 0.9992, 0.6668, 0.9087]]}, "structure_after_r2scan": {"lattice_angstrom": [[9.228, 5.328, 0.0], [-9.228, 5.328, 0.0], [0.0, 0.0, 45.723]], "sites_fractional": [["Si", 0.0014, 0.4995, 0.6002], ["Si", 0.1667, 0.8322, 0.5984], ["Si", 0.0018, 0.9946, 0.6001], ["Si", 0.1699, 0.3349, 0.6], ["Si", 0.3309, 0.6634, 0.6008], ["Si", 0.3333, 0.1651, 0.5989], ["Si", 0.4989, 0.4971, 0.5987], ["Si", 0.6666, 0.8302, 0.5999], ["Si", 0.4981, 0.9954, 0.5972], ["Si", 0.6672, 0.3342, 0.5982], ["Si", 0.8335, 0.6665, 0.6004], ["Si", 0.8382, 0.165, 0.5979], ["C", 0.1666, 0.6658, 0.5858], ["C", 0.3339, 0.9996, 0.5851], ["C", 0.1662, 0.1654, 0.5864], ["C", 0.3341, 0.4998, 0.5855], ["C", 0.4993, 0.8297, 0.5862], ["C", 0.5, 0.3309, 0.5853], ["C", 0.6659, 0.6641, 0.5859], ["C", 0.8355, 0.9972, 0.5862], ["C", 0.6684, 0.1655, 0.5854], ["C", 0.8343, 0.4998, 0.5865], ["C", 0.0, 0.8305, 0.5852], ["C", 0.0025, 0.3332, 0.586], ["Si", 0.1664, 0.6663, 0.5446], ["Si", 0.3331, 1.0, 0.5439], ["Si", 0.1662, 0.1664, 0.5447], ["Si", 0.3333, 0.5002, 0.5445], ["Si", 0.4995, 0.8318, 0.5445], ["Si", 0.4998, 0.3329, 0.5441], ["Si", 0.6664, 0.6662, 0.5446], ["Si", 0.8341, 0.9992, 0.5445], ["Si", 0.6671, 0.1666, 0.544], ["Si", 0.8338, 0.5005, 0.5447], ["Si", 0.9996, 0.8325, 0.5443], ["Si", 0.001, 0.3335, 0.5445], ["C", 0.1667, 0.5, 0.5306], ["C", 0.3333, 0.8333, 0.5306], ["C", 0.1667, 1.0, 0.5306], ["C", 0.3333, 0.3333, 0.5306], ["C", 0.5, 0.6667, 0.5306], ["C", 0.5, 0.1667, 0.5306], ["C", 0.6667, 0.5, 0.5306], ["C", 0.8333, 0.8333, 0.5306], ["C", 0.6667, 1.0, 0.5306], ["C", 0.8333, 0.3333, 0.5306], ["C", 0.0, 0.6667, 0.5306], ["C", 0.0, 0.1667, 0.5306], ["Si", 0.1667, 0.5, 0.4892], ["Si", 0.3333, 0.8333, 0.4892], ["Si", 0.1667, 1.0, 0.4892], ["Si", 0.3333, 0.3333, 0.4892], ["Si", 0.5, 0.6667, 0.4892], ["Si", 0.5, 0.1667, 0.4892], ["Si", 0.6667, 0.5, 0.4892], ["Si", 0.8333, 0.8333, 0.4892], ["Si", 0.6667, 1.0, 0.4892], ["Si", 0.8333, 0.3333, 0.4892], ["Si", 0.0, 0.6667, 0.4892], ["Si", 0.0, 0.1667, 0.4892], ["C", 0.1667, 0.6667, 0.4754], ["C", 0.3333, 0.0, 0.4754], ["C", 0.1667, 0.1667, 0.4754], ["C", 0.3333, 0.5, 0.4754], ["C", 0.5, 0.8333, 0.4754], ["C", 0.5, 0.3333, 0.4754], ["C", 0.6667, 0.6667, 0.4754], ["C", 0.8333, 0.0, 0.4754], ["C", 0.6667, 0.1667, 0.4754], ["C", 0.8333, 0.5, 0.4754], ["C", 0.0, 0.8333, 0.4754], ["C", 0.0, 0.3333, 0.4754], ["Si", 0.1667, 0.6667, 0.4341], ["Si", 0.3333, 0.0, 0.4341], ["Si", 0.1667, 0.1667, 0.4341], ["Si", 0.3333, 0.5, 0.4341], ["Si", 0.5, 0.8333, 0.4341], ["Si", 0.5, 0.3333, 0.4341], ["Si", 0.6667, 0.6667, 0.4341], ["Si", 0.8333, 0.0, 0.4341], ["Si", 0.6667, 0.1667, 0.4341], ["Si", 0.8333, 0.5, 0.4341], ["Si", 0.0, 0.8333, 0.4341], ["Si", 0.0, 0.3333, 0.4341], ["C", 1.0, 0.5, 0.4205], ["C", 0.1667, 0.8333, 0.4205], ["C", 0.0, 0.0, 0.4205], ["C", 0.1667, 0.3333, 0.4205], ["C", 0.3333, 0.6667, 0.4205], ["C", 0.3333, 0.1667, 0.4205], ["C", 0.5, 0.5, 0.4205], ["C", 0.6667, 0.8333, 0.4205], ["C", 0.5, 1.0, 0.4205], ["C", 0.6667, 0.3333, 0.4205], ["C", 0.8333, 0.6667, 0.4205], ["C", 0.8333, 0.1667, 0.4205], ["Si", 1.0, 0.5, 0.3791], ["Si", 0.1667, 0.8333, 0.3791], ["Si", 0.0, 0.0, 0.3791], ["Si", 0.1667, 0.3333, 0.3791], ["Si", 0.3333, 0.6667, 0.3791], ["Si", 0.3333, 0.1667, 0.3791], ["Si", 0.5, 0.5, 0.3791], ["Si", 0.6667, 0.8333, 0.3791], ["Si", 0.5, 1.0, 0.3791], ["Si", 0.6667, 0.3333, 0.3791], ["Si", 0.8333, 0.6667, 0.3791], ["Si", 0.8333, 0.1667, 0.3791], ["C", 0.1667, 0.6667, 0.3653], ["C", 0.3333, 0.0, 0.3653], ["C", 0.1667, 0.1667, 0.3653], ["C", 0.3333, 0.5, 0.3653], ["C", 0.5, 0.8333, 0.3653], ["C", 0.5, 0.3333, 0.3653], ["C", 0.6667, 0.6667, 0.3653], ["C", 0.8333, 0.0, 0.3653], ["C", 0.6667, 0.1667, 0.3653], ["C", 0.8333, 0.5, 0.3653], ["C", 0.0, 0.8333, 0.3653], ["C", 0.0, 0.3333, 0.3653], ["H", 0.1667, 0.6667, 0.3419], ["H", 0.3333, 0.0, 0.3419], ["H", 0.1667, 0.1667, 0.3419], ["H", 0.3333, 0.5, 0.3419], ["H", 0.5, 0.8333, 0.3419], ["H", 0.5, 0.3333, 0.3419], ["H", 0.6667, 0.6667, 0.3419], ["H", 0.8333, 0.0, 0.3419], ["H", 0.6667, 0.1667, 0.3419], ["H", 0.8333, 0.5, 0.3419], ["H", 0.0, 0.8333, 0.3419], ["H", 0.0, 0.3333, 0.3419], ["Si", 0.9959, 0.4998, 0.0004], ["Si", 0.1655, 0.8344, 0.9992], ["Si", 0.9954, 0.0008, 0.0007], ["Si", 0.1693, 0.3382, 0.9987], ["Si", 0.3305, 0.6667, 0.0005], ["Si", 0.3362, 0.169, 0.9991], ["Si", 0.499, 0.5002, 0.0006], ["Si", 0.6643, 0.8324, 0.0023], ["Si", 0.5038, 0.0027, 0.9984], ["Si", 0.665, 0.3348, 0.0005], ["Si", 0.8325, 0.67, 0.9999], ["Si", 0.8315, 0.1657, 0.0007], ["C", 0.1641, 0.6677, 0.0134], ["C", 0.3345, 0.0005, 0.012], ["C", 0.1669, 0.1682, 0.012], ["C", 0.3339, 0.5019, 0.0141], ["C", 0.4978, 0.8345, 0.0134], ["C", 0.4992, 0.3341, 0.0143], ["C", 0.6656, 0.6658, 0.0143], ["C", 0.831, 0.0006, 0.0151], ["C", 0.6662, 0.1688, 0.0137], ["C", 0.8307, 0.5023, 0.0137], ["C", 0.0002, 0.8351, 0.0135], ["C", 0.0002, 0.3337, 0.013], ["Si", 0.166, 0.6669, 0.0548], ["Si", 0.3338, 1.0, 0.0543], ["Si", 0.1669, 0.1672, 0.0543], ["Si", 0.3333, 0.5002, 0.055], ["Si", 0.4993, 0.8338, 0.0549], ["Si", 0.4998, 0.3334, 0.0552], ["Si", 0.6664, 0.6659, 0.0553], ["Si", 0.833, 0.0003, 0.0556], ["Si", 0.6662, 0.1668, 0.0549], ["Si", 0.8325, 0.5006, 0.055], ["Si", 0.0, 0.8333, 0.0549], ["Si", 0.0003, 0.3333, 0.0546], ["C", 0.1667, 0.5, 0.0687], ["C", 0.3333, 0.8333, 0.0687], ["C", 0.1667, 1.0, 0.0687], ["C", 0.3333, 0.3333, 0.0687], ["C", 0.5, 0.6667, 0.0687], ["C", 0.5, 0.1667, 0.0687], ["C", 0.6667, 0.5, 0.0687], ["C", 0.8333, 0.8333, 0.0687], ["C", 0.6667, 1.0, 0.0687], ["C", 0.8333, 0.3333, 0.0687], ["C", 0.0, 0.6667, 0.0687], ["C", 0.0, 0.1667, 0.0687], ["Si", 0.1667, 0.5, 0.1101], ["Si", 0.3333, 0.8333, 0.1101], ["Si", 0.1667, 1.0, 0.1101], ["Si", 0.3333, 0.3333, 0.1101], ["Si", 0.5, 0.6667, 0.1101], ["Si", 0.5, 0.1667, 0.1101], ["Si", 0.6667, 0.5, 0.1101], ["Si", 0.8333, 0.8333, 0.1101], ["Si", 0.6667, 1.0, 0.1101], ["Si", 0.8333, 0.3333, 0.1101], ["Si", 0.0, 0.6667, 0.1101], ["Si", 0.0, 0.1667, 0.1101], ["C", 0.1667, 0.6667, 0.1239], ["C", 0.3333, 0.0, 0.1239], ["C", 0.1667, 0.1667, 0.1239], ["C", 0.3333, 0.5, 0.1239], ["C", 0.5, 0.8333, 0.1239], ["C", 0.5, 0.3333, 0.1239], ["C", 0.6667, 0.6667, 0.1239], ["C", 0.8333, 0.0, 0.1239], ["C", 0.6667, 0.1667, 0.1239], ["C", 0.8333, 0.5, 0.1239], ["C", 0.0, 0.8333, 0.1239], ["C", 0.0, 0.3333, 0.1239], ["Si", 0.1667, 0.6667, 0.1652], ["Si", 0.3333, 0.0, 0.1652], ["Si", 0.1667, 0.1667, 0.1652], ["Si", 0.3333, 0.5, 0.1652], ["Si", 0.5, 0.8333, 0.1652], ["Si", 0.5, 0.3333, 0.1652], ["Si", 0.6667, 0.6667, 0.1652], ["Si", 0.8333, 0.0, 0.1652], ["Si", 0.6667, 0.1667, 0.1652], ["Si", 0.8333, 0.5, 0.1652], ["Si", 0.0, 0.8333, 0.1652], ["Si", 0.0, 0.3333, 0.1652], ["C", 1.0, 0.5, 0.1789], ["C", 0.1667, 0.8333, 0.1789], ["C", 0.0, 0.0, 0.1789], ["C", 0.1667, 0.3333, 0.1789], ["C", 0.3333, 0.6667, 0.1789], ["C", 0.3333, 0.1667, 0.1789], ["C", 0.5, 0.5, 0.1789], ["C", 0.6667, 0.8333, 0.1789], ["C", 0.5, 1.0, 0.1789], ["C", 0.6667, 0.3333, 0.1789], ["C", 0.8333, 0.6667, 0.1789], ["C", 0.8333, 0.1667, 0.1789], ["Si", 1.0, 0.5, 0.2203], ["Si", 0.1667, 0.8333, 0.2203], ["Si", 0.0, 0.0, 0.2203], ["Si", 0.1667, 0.3333, 0.2203], ["Si", 0.3333, 0.6667, 0.2203], ["Si", 0.3333, 0.1667, 0.2203], ["Si", 0.5, 0.5, 0.2203], ["Si", 0.6667, 0.8333, 0.2203], ["Si", 0.5, 1.0, 0.2203], ["Si", 0.6667, 0.3333, 0.2203], ["Si", 0.8333, 0.6667, 0.2203], ["Si", 0.8333, 0.1667, 0.2203], ["C", 0.1667, 0.6667, 0.2341], ["C", 0.3333, 0.0, 0.2341], ["C", 0.1667, 0.1667, 0.2341], ["C", 0.3333, 0.5, 0.2341], ["C", 0.5, 0.8333, 0.2341], ["C", 0.5, 0.3333, 0.2341], ["C", 0.6667, 0.6667, 0.2341], ["C", 0.8333, 0.0, 0.2341], ["C", 0.6667, 0.1667, 0.2341], ["C", 0.8333, 0.5, 0.2341], ["C", 0.0, 0.8333, 0.2341], ["C", 0.0, 0.3333, 0.2341], ["H", 0.1667, 0.6667, 0.2575], ["H", 0.3333, 0.0, 0.2575], ["H", 0.1667, 0.1667, 0.2575], ["H", 0.3333, 0.5, 0.2575], ["H", 0.5, 0.8333, 0.2575], ["H", 0.5, 0.3333, 0.2575], ["H", 0.6667, 0.6667, 0.2575], ["H", 0.8333, 0.0, 0.2575], ["H", 0.6667, 0.1667, 0.2575], ["H", 0.8333, 0.5, 0.2575], ["H", 0.0, 0.8333, 0.2575], ["H", 0.0, 0.3333, 0.2575], ["Zr", 0.5653, 0.9302, 0.8242], ["O", 0.0245, 0.3421, 0.6881], ["O", 0.7485, 0.0646, 0.7995], ["O", 0.0713, 0.8956, 0.7484], ["O", 0.3156, 0.6531, 0.636], ["O", 0.6349, 0.1337, 0.689], ["O", 0.5514, 0.1348, 0.8342], ["O", 0.3897, 0.8819, 0.8513], ["O", 0.3465, 0.0912, 0.7403], ["O", 0.1615, 0.8368, 0.9628], ["Ta", 0.5142, 0.5261, 0.7159], ["Zr", 0.0099, 0.1675, 0.7036], ["O", 0.7337, 0.9487, 0.9175], ["O", 0.055, 0.1398, 0.7861], ["O", 0.1754, 0.2102, 0.7348], ["Zr", 0.804, 0.8103, 0.6639], ["O", 0.4579, 0.4313, 0.8018], ["Ta", 0.4684, 0.0556, 0.7179], ["O", 0.6756, 0.8316, 0.6355], ["O", 0.327, 0.1471, 0.7934], ["O", 0.9943, 0.9066, 0.9161], ["O", 0.5259, 0.0118, 0.9624], ["O", 0.4954, 0.5841, 0.8631], ["Ta", 0.1724, 0.9803, 0.6628], ["O", 0.41, 0.2171, 0.9028], ["Ta", 0.4953, 0.3445, 0.9381], ["O", 0.3803, 0.4228, 0.9136], ["O", 0.4391, 0.6212, 0.7406], ["O", 0.4733, 0.3549, 0.6916], ["O", 0.0078, 0.9776, 0.6361], ["O", 0.6594, 0.3392, 0.964], ["Ta", 0.3999, 0.3534, 0.8736], ["O", 0.9673, 0.9859, 0.9655], ["Ta", 0.4125, 0.0402, 0.8724], ["O", 0.2735, 0.5624, 0.792], ["Ta", 0.3434, 0.3431, 0.6617], ["O", 0.6632, 0.6695, 0.6955], ["O", 0.2683, 0.373, 0.8486], ["O", 0.1313, 0.6623, 0.6939], ["O", 0.3364, 0.1614, 0.8518], ["O", 0.8626, 0.9932, 0.6847], ["Ta", 0.0563, 0.7304, 0.723], ["O", 0.1243, 0.4868, 0.9157], ["O", 0.4339, 0.8696, 0.787], ["O", 0.565, 0.3954, 0.8513], ["O", 0.1846, 0.3474, 0.6361], ["Ta", 0.1055, 0.8247, 0.923], ["O", 0.3613, 0.1863, 0.9634], ["Zr", 0.1569, 0.5271, 0.6657], ["O", 0.177, 0.8535, 0.6342], ["O", 0.8974, 0.3555, 0.7698], ["O", 0.442, 0.8822, 0.7296], ["O", 0.8694, 0.1107, 0.7397], ["Ta", 0.9043, 0.1799, 0.7765], ["Ta", 0.8168, 0.8388, 0.941], ["Ta", 0.3928, 0.5358, 0.8205], ["O", 0.6649, 0.4405, 0.916], ["O", 0.6349, 0.218, 0.7395], ["O", 0.0082, 0.4964, 0.6357], ["O", 0.6623, 0.3205, 0.6349], ["O", 0.3327, 0.4847, 0.686], ["Ta", 0.587, 0.7495, 0.8884], ["O", 0.1782, 0.1587, 0.6784], ["O", 0.3201, 0.6591, 0.965], ["O", 0.6636, 0.3611, 0.7939], ["O", 0.4841, 0.4718, 0.6343], ["Ta", 0.6667, 0.1599, 0.6502], ["O", 0.9771, 0.4962, 0.9654], ["Ta", 0.4907, 0.2626, 0.8179], ["Ta", 0.2796, 0.5194, 0.9346], ["O", 0.5354, 0.7279, 0.8146], ["Ta", 0.7411, 0.3937, 0.7565], ["O", 0.7993, 0.2596, 0.9155], ["O", 0.8158, 0.1504, 0.9652], ["O", 0.6687, 0.8241, 0.9668], ["O", 0.175, 0.7034, 0.7511], ["Ta", 0.1842, 0.0893, 0.7623], ["Ta", 0.3499, 0.7152, 0.7624], ["O", 0.3252, 0.1645, 0.6354], ["O", 0.8868, 0.5703, 0.7338], ["Zr", 0.8527, 0.4521, 0.9306], ["O", 0.8314, 0.6767, 0.6357], ["O", 0.7133, 0.7063, 0.9087], ["O", 0.2446, 0.9156, 0.8945], ["O", 0.8303, 0.163, 0.6345], ["O", 0.4284, 0.7011, 0.9115], ["O", 0.4979, 0.4921, 0.9643], ["O", 0.3322, 0.0034, 0.6852], ["O", 0.6109, 0.4698, 0.7426], ["O", 0.5442, 0.0538, 0.9006], ["O", 0.0238, 0.8427, 0.6885], ["O", 0.8316, 0.6865, 0.9632], ["O", 0.188, 0.3607, 0.9633], ["O", 0.5059, 0.0035, 0.6337], ["O", 0.6519, 0.8979, 0.8608], ["Ta", 0.6801, 0.0797, 0.9331], ["O", 0.9845, 0.6417, 0.9101]]}, "definitions": "The barrier for holes is the channel's valence edge less the insulator's, and that for electrons is the insulator's conduction edge less the channel's. By our own rule, the glass's valence edge passes over one filled level for every 20 anions, which in oxides usually puts it 0.2 to 0.7 eV under the highest, and with nitrogen can put it further. Its conduction edge passes over up to as many empty levels that are spread over fewer than ten atoms.", "run_times": ["r²SCAN and HSE06 on the channel's crystal (8 atoms): 8 s on 16 vCPUs (Intel Xeon).", "melt, quench and vibrations of the glass with PET-MAD, 6 runs (102 atoms): 1,715 to 2,335 s each on 4 vCPUs (AMD EPYC).", "r²SCAN relaxation of the glass in the DFT code, 6 runs (102 atoms): 155 to 706 s each on 16 vCPUs (AMD EPYC, Intel Xeon).", "levels of the glass in the DFT code, once with HSE06 and twice with dielectric-dependent PBE0, 6 runs (102 atoms): 249 to 494 s each on 16 vCPUs (AMD EPYC, Intel Xeon).", "melt and quench of the insulator on the channel with PET-MAD, 10 runs (265 atoms): 671 to 2,036 s each on 16 vCPUs (AMD EPYC, Intel Xeon).", "r²SCAN relaxation of the stack in the DFT code, 10 runs (361 atoms): 168 to 348 s each on 16 vCPUs (AMD EPYC, Intel Xeon)."]}